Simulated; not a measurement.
{"formula": "C28H32N6", "space_group": "P-1", "property": "orbital make-up of the electronic states", "method": {"name": "r²SCAN+rVV10, with Löwdin's projections of the states", "program": "our DFT code", "known_error": "In our tests on 61 crystals, our DFT code and VASP agreed within 0.05 eV on a centre and 1 point on a share nine times in ten, but another choice of orbitals often changes a share by 10 to 60% of itself, and typically moves a centre by 0.1 eV, or by 0.3 for an early metal's d and 0.7 for a metal's p."}, "notes": ["Our DFT code projects the states on free atoms' orbitals, made orthogonal by Löwdin's method, and our own script averages over energy, so counts and shares are approximate.", "A shell's centre is the mean energy of the middle 80% of its filled states, over all its element's atoms, and its marks are the means around their 10% and 90% points. Its count includes its share of the bonds, so a formally empty shell has one too.", "What a shell has below the lowest energy that is counted, as in the 2s bands of N, O and F, is left out, so its count can be short.", "Energies are from the valence-band top, and states are counted down to −12 eV. A shell may have gaps between its marks, so its centre is a mean and needn't be a level. Weight in a distant band can pull a mark far out, and the centre too.", "The shares of the highest filled and the lowest empty state are means over any states that are degenerate with them. Those within 0.3 eV can differ, since a flatter band nearby can outweigh that state.", "The rest of the states lies in shells that aren't named, such as most elements' outer s, or in no orbital, as between the atoms.", "The remaining notes are on the crystal's structure and ground state.", "In a crystal of molecules, the gap in r²SCAN+rVV10 was typically 35 to 45% narrower than by G₀W₀ in our tests."], "values": {"filled_shells": {"C 2p": {"electrons_per_atom": 2.8, "centre_eV": -5.05, "lower_mark_eV": -9.3, "upper_mark_eV": -1.5}, "H 1s": {"electrons_per_atom": 0.7, "centre_eV": -5.57, "lower_mark_eV": -9.8, "upper_mark_eV": -2.4}, "N 2p": {"electrons_per_atom": 3.5, "centre_eV": -3.61, "lower_mark_eV": -9.1, "upper_mark_eV": -0.3}}, "shares_within_0.3_eV_of_the_valence_band_top_percent": {"N 2p": 62, "H 1s": 20, "C 2p": 11, "the rest": 8}, "shares_within_0.3_eV_of_the_conduction_band_bottom_percent": {"C 2p": 70, "N 2p": 22, "H 1s": 1, "the rest": 7}, "shares_of_the_highest_filled_state_percent": {"N 2p": 61, "H 1s": 18, "C 2p": 12, "the rest": 8}, "shares_of_the_lowest_empty_state_percent": {"C 2p": 69, "N 2p": 22, "H 1s": 2, "the rest": 7}}, "structure": {"cell": {"a": 6.132, "b": 9.138, "c": 11.513, "alpha": 101.73, "beta": 94.87, "gamma": 108.15}, "sites": [["C", "2i", 0.0029, 0.447, 0.1356], ["C", "2i", 0.0267, 0.9008, 0.7384], ["C", "2i", 0.0455, 0.1043, 0.6472], ["C", "2i", 0.0592, 0.333, 0.057], ["C", "2i", 0.1245, 0.5059, 0.4928], ["C", "2i", 0.1184, 0.7869, 0.0248], ["C", "2i", 0.1919, 0.2409, 0.6029], ["C", "2i", 0.1942, 0.9287, 0.3608], ["C", "2i", 0.2119, 0.1396, 0.2649], ["C", "2i", 0.2288, 0.5607, 0.8714], ["C", "2i", 0.2722, 0.5198, 0.61], ["C", "2i", 0.2949, 0.4338, 0.7921], ["C", "2i", 0.3251, 0.0525, 0.3167], ["C", "2i", 0.3441, 0.7859, 0.0252], ["H", "2i", 0.0822, 0.8791, 0.0873], ["H", "2i", 0.1209, 0.8357, 0.7786], ["H", "2i", 0.1239, 0.4042, 0.4231], ["H", "2i", 0.134, 0.5434, 0.2011], ["H", "2i", 0.1279, 0.2238, 0.5078], ["H", "2i", 0.2064, 0.6105, 0.4594], ["H", "2i", 0.2383, 0.3366, 0.0577], ["H", "2i", 0.2464, 0.3278, 0.8279], ["H", "2i", 0.2752, 0.8567, 0.4006], ["H", "2i", 0.283, 0.63, 0.673], ["H", "2i", 0.3052, 0.2348, 0.2263], ["H", "2i", 0.3722, 0.2402, 0.61], ["H", "2i", 0.4522, 0.5306, 0.5957], ["H", "2i", 0.4857, 0.4733, 0.798], ["H", "2i", 0.4875, 0.8767, 0.0885], ["H", "2i", 0.5108, 0.0767, 0.321], ["N", "2i", 0.1545, 0.0195, 0.6955], ["N", "2i", 0.1775, 0.3911, 0.6685], ["N", "2i", 0.3998, 0.6755, 0.95]], "relaxed_in": "r²SCAN+rVV10", "starting_structure": "a measured one from the Crystallography Open Database"}, "ground_state": {"method": "r²SCAN+rVV10", "program": "our DFT code", "energy_above_hull_meV_per_atom": 179, "magnetic_order": "none"}, "run_times": {"this_property": ["Our DFT code, r²SCAN+rVV10 single point with density of states (66 atoms, 45 k-points, 350-point k-mesh for the density of states): 1.9 min on 16 vCPUs (AMD EPYC)."]}}